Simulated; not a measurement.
{"property": "core-level binding energies and their shifts (XPS)", "surface": "α-cristobalite SiO₂(101) with 4.9 single silanols per nm²", "species": "What this step leaves on the surface.", "step": "Next cycle's ligand exchange, on α-cristobalite SiO₂(101) with 4.9 single silanols per nm²: first HfCl₄ binds at O–H and loses Cl as HCl; then H₂O replaces the grafted group's Cl with OH, releasing HCl (three times); and in this step HfCl₄ binds at the grafted group's O–H and loses Cl as HCl", "equation": "Hf–O–H* + HfCl₄ → Hf–O–HfCl₃* + HCl", "notation": "A star marks what is bound to the surface. The atoms before a grafted atom count the surface's hydrogens that its ligands have taken, and it may be bonded to more.", "molecules": ["HfCl₄, hafnium tetrachloride", "H₂O, water", "HCl, hydrogen chloride"], "series": ["Core levels after a step on α-cristobalite SiO₂(101) with 4.9 single silanols per nm²: first HfCl₄ binds at O–H and loses Cl as HCl; then H₂O replaces the grafted group's Cl with OH, releasing HCl (three times); and in this step MCl₄ binds at the grafted group's O–H and loses Cl as HCl, changing the central atom M", "Core levels after a step on α-cristobalite SiO₂(101) with 4.9 single silanols per nm²: first HfCl₄ binds at O–H and loses Cl as HCl; then H₂O replaces the grafted group's Cl with OH, releasing HCl (three times); and in this step HfL₄ binds at the grafted group's O–H and loses L as HL, changing the ligand L", "Core levels after a step on α-cristobalite SiO₂(101) with 4.9 single silanols per nm², at a grafted M–OH: HfCl₄ binds at O–H and loses Cl as HCl, changing the hydroxide or amide that is grafted beneath"], "slab": "The slab was cut from the bulk crystal, with two sheets of tetrahedra. Its lowest layers are held at the bulk's places, and their cut bonds are capped with H. Its top was annealed with the learned potential PET-MAD-S 1.6, and r²SCAN+rVV10 then chose among several forms. Here its cell has 67 O, 32 Si, 17 H, 2 Hf and 3 Cl in all, on 1.63 nm², which makes 0.61 of the added species per nm².", "definition": "A binding energy is the energy that takes one electron out of that atom's core shell, with the other electrons relaxed and the nuclei held, as in the main line of an X-ray photoelectron spectrum (XPS). It counts from the clean face's vacuum level, with the substrate's own lines held where they are on the clean face, as spectra are aligned in practice. A measured spectrum counts from the sample's Fermi level, and so lies several eV lower, so it's the distances between the lines here, the substrate's included, that compare with one. A shift is this line less the other, so that a positive one is a higher binding energy. Its initial-state part is the change in the depth of the shell's Kohn–Sham level without a hole, and its final-state part is the rest, which is negative where the hole is better screened. Satellites, multiplets and vibrations are left out.", "method": "Plane-wave PAW DFT in VASP 6.6.1, in r²SCAN, HSE06 and PBEsol, all on that one structure, with a cutoff of 450 eV, real-space projectors, Gaussian smearing of 0.05 eV, the Γ point, and the Coulomb kernel cut off across the vacuum. The PAW files are O, Si_GW, H, Hf_sv_GW and Cl_GW. Each energy is the difference of two self-consistent total energies, with and without the hole (ΔSCF). The hole is spherical and has no spin, and the rest of the core is frozen. The runs have no spin. The electron leaves the slab. Our own classical correction turns the thin slab, with a hole in every cell, into a thick solid with one hole. It treats the hole as a charge in a layered dielectric (after Komsa and Pasquarello, Phys. Rev. Lett. 110, 095505, 2013), whose permittivity is the slab's own answer to a field in r²SCAN. With a hole the bands' fillings are held, with few or no empty bands, so VASP's warnings of too few bands and of their order are expected. The energy is minimised until a step gains under 3 meV, or for at most 16 steps (twice, if those still gain over 30), in PBEsol from the ground state's orbitals, and then in each other functional from the last one's. That aims at the state which grows out of the ground state, though where the hole pulls an empty level down, electrons can drift into it. Charges are Bader's, from critic2, and count the hole's own. They're only a rough guide to a shift, since a hole makes its atom's basin swell, and the border between two atoms of one element moves easily. So a species' gain of Bader electrons overstates what the hole draws from the slab, most of all where its atom is bonded to the surface. A bond here is a distance within about 0.4 Å of the sum of two covalent radii.", "scale": "The calculation gives only differences, so each functional is made to match one measured line of each element, which no shift depends on: Hf 4f7/2 at 14.2 eV from the Fermi level in hafnium (as given by the X-Ray Data Booklet), with HSE06 made to match r²SCAN on HfCl4 gas instead; Cl 2p3/2 at 207.39 eV in HCl gas (as given by Beach, 1985); O 1s at 539.9 eV in H2O gas (as given by Ozaki et al., 2016); Si 2p3/2 at 107.1 eV in SiH4 gas (our estimate from the 107.3 eV that Ozaki et al., 2016 give for Si 2p, which we take for the doublet's centre). ", "known_errors": "Our lab check was on OH, water and small molecules on oxides, half of them on TiO₂. r²SCAN missed 14 measured shifts between two lines of one element in one sample by 0.30 eV on average, or 11% of their mean size (HSE06 by 0.31 eV and PBEsol by 0.29 eV), and by 1.1 at most, and had the right sign in 14 of the 14 of 0.2 eV or more. It missed 4 distances between lines of unlike elements by 0.34 eV on average, or 0.16% (HSE06 by 0.26 eV and PBEsol by 0.53 eV), and by 0.5 at most. That met our own marks. It had no case like this one, with such a species on this sort of substrate, so these values' errors may be larger. A transition metal's own line in a compound is less sure: r²SCAN missed 6 measured shifts of Ti, Cr, Fe and Co between gases by 0.45 eV on average, or 18% (HSE06 by 0.30 eV). The scale of Hf is set in a metallic crystal, and carries over to other materials less well. On such scales r²SCAN's binding energies of gases were off from measurements by -0.1 to +0.1 eV for Sn, -1.2 to -0.3 eV for Ti, -1.1 to -0.3 eV for Cr, +0.3 to +0.4 eV for Fe and +0.2 to +0.9 eV for Co (at most 0.3%), and no other element was tested. A distance between such a line and another element's has that error too, and shifts between like compounds should be surer. On the molecules by which we chose the PAW files, r²SCAN's shifts differed on average from those of all-electron PySCF, whose whole core relaxes, by 0.04 eV for Hf (2%; 3 molecules; 0.25 eV in the final-state part alone), 0.09 eV for Cl (3%; 7 molecules; 0.03 eV in the final-state part alone), 0.03 eV for O (2%; 8 molecules; 0.05 eV in the final-state part alone) and 0.18 eV for Si (7%; 6 molecules; 0.11 eV in the final-state part alone). In tests on a few insulators and semiconductors, a line moved by 0.03 eV on average and 0.16 at most with the holes twice as far apart, at the same coverage (21 holes, in PBEsol); by 0.03 eV on average and 0.10 at most with a thicker slab (9 holes, in PBEsol); by 0.01 eV on average and 0.08 at most with a finer k-mesh (15 holes, in PBEsol); by 0.03 eV on average and 0.13 at most with a cutoff of 600 eV and exact projectors (9 holes, in r²SCAN). Between our thin slabs of one compound, the distance of the substrate's own lines from each other varies by up to about 0.4 eV (0.7 in SrTiO₃). No shift of a surface species from a free molecule was checked against measurements, and such a one also has the error of the face's vacuum level. The lines are for this coverage, and include the field of the species in the other cells. In three PBEsol tests outside metals, a quarter of the coverage moved a line by 0.14 to 0.37 eV, or 14 to 27% of the species' change to the vacuum level. A line also depends on its structure: bonds 0.02 Å shorter moved one molecule's Hf 4f by 0.22 eV.", "substrate": {"about": "Its own lines are of a hole on one atom near the clean slab's middle, which is only 4 Å under its outermost atoms, moved by their initial-state shifts to the mean of that element's atoms there.", "binding_energy_eV": {"Si 2p3/2": {"r²SCAN": 108.64, "HSE06": 108.69, "PBEsol": 108.4}, "O 1s": {"r²SCAN": 537.97, "HSE06": 537.95, "PBEsol": 537.94}}, "electronic_permittivity_in_the_slab's_middle_in_r²SCAN": 2.2, "change_of_the_vacuum_level_from_the_clean_face's_in_r²SCAN_eV": -0.19}, "lines": [{"line": "Hf 4f7/2", "atom": "Hf1", "which_is": "Hf in Cl3H3Hf2O3, bonded to 3 O, and to 2 O of the surface", "atoms_like_it_with_itself": 1, "bond_lengths_ang": {"O": [1.97, 2.13, 2.13], "surface O": [1.93, 1.96]}, "height_over_the_clean_face's_outermost_heavy_atom_ang": 1.0, "binding_energy_eV": {"r²SCAN": 23.07, "HSE06": 23.1, "PBEsol": 22.68}, "shifts": [{"from": "free HfCl4's Hf bonded to 4 Cl", "eV": {"r²SCAN": -1.19, "HSE06": -1.17, "PBEsol": -1.21}, "initial-state_part_in_r²SCAN_eV": -0.87, "final-state_part_in_r²SCAN_eV": -0.32}], "in_r²SCAN": {"bader_charge_without_and_with_the_hole_e": [2.64, 2.82], "species'_gain_of_bader_electrons_with_the_hole": 0.44, "correction_for_the_hole's_images_already_included_eV": 2.19}}, {"line": "Cl 2p3/2", "atom": "Cl2", "which_is": "Cl in Cl3H3Hf2O3, bonded to Hf", "atoms_like_it_with_itself": 3, "bond_lengths_ang": {"Hf": [2.38]}, "hydrogen_bonds": ["accepted from O, 2.41 Å from the H"], "height_over_the_clean_face's_outermost_heavy_atom_ang": 2.5, "binding_energy_eV": {"r²SCAN": 205.13, "HSE06": 205.16, "PBEsol": 205.12}, "shifts": [{"from": "free HfCl4's Cl bonded to Hf", "eV": {"r²SCAN": -1.0, "HSE06": -0.99, "PBEsol": -1.02}, "initial-state_part_in_r²SCAN_eV": -0.41, "final-state_part_in_r²SCAN_eV": -0.59}], "in_r²SCAN": {"bader_charge_without_and_with_the_hole_e": [-0.65, 0.08], "species'_gain_of_bader_electrons_with_the_hole": 0.09, "range_of_the_like_atoms'_initial-state_shifts_from_this_one_eV": [-0.03, 0.21], "correction_for_the_hole's_images_already_included_eV": 2.33}}, {"line": "O 1s", "atom": "O3", "which_is": "O in Cl3H3Hf2O3, bonded to H and 2 Hf", "atoms_like_it_with_itself": 1, "bond_lengths_ang": {"H": [0.99], "Hf": [2.04, 2.13]}, "hydrogen_bonds": ["donated to O, 1.62 Å from the H"], "height_over_the_clean_face's_outermost_heavy_atom_ang": 1.2, "binding_energy_eV": {"r²SCAN": 538.06, "HSE06": 538.1, "PBEsol": 538.02}, "shifts": [{"from": "the substrate's own line", "eV": {"r²SCAN": 0.09, "HSE06": 0.15, "PBEsol": 0.08}, "initial-state_part_in_r²SCAN_eV": 0.54, "final-state_part_in_r²SCAN_eV": -0.45}, {"from": "free H2O's O bonded to 2 H", "eV": {"r²SCAN": -1.84, "HSE06": -1.8, "PBEsol": -1.88}, "initial-state_part_in_r²SCAN_eV": 1.13, "final-state_part_in_r²SCAN_eV": -2.97}], "in_r²SCAN": {"bader_charge_without_and_with_the_hole_e": [-1.32, -0.81], "species'_gain_of_bader_electrons_with_the_hole": 0.16, "correction_for_the_hole's_images_already_included_eV": 2.24}}, {"line": "O 1s", "atom": "O4", "which_is": "O in Cl3H3Hf2O3, bonded to H and 2 Hf", "atoms_like_it_with_itself": 1, "bond_lengths_ang": {"H": [0.96], "Hf": [2.13, 2.13]}, "height_over_the_clean_face's_outermost_heavy_atom_ang": 2.8, "binding_energy_eV": {"r²SCAN": 538.85, "HSE06": 538.89, "PBEsol": 538.8}, "shifts": [{"from": "the substrate's own line", "eV": {"r²SCAN": 0.88, "HSE06": 0.94, "PBEsol": 0.86}, "initial-state_part_in_r²SCAN_eV": 0.95, "final-state_part_in_r²SCAN_eV": -0.07}, {"from": "free H2O's O bonded to 2 H", "eV": {"r²SCAN": -1.05, "HSE06": -1.01, "PBEsol": -1.1}, "initial-state_part_in_r²SCAN_eV": 1.54, "final-state_part_in_r²SCAN_eV": -2.59}], "in_r²SCAN": {"bader_charge_without_and_with_the_hole_e": [-1.31, -0.81], "species'_gain_of_bader_electrons_with_the_hole": 0.18, "correction_for_the_hole's_images_already_included_eV": 2.33}}, {"line": "Hf 4f7/2", "atom": "Hf5", "which_is": "Hf in Cl3H3Hf2O3, bonded to 2 O and 3 Cl", "atoms_like_it_with_itself": 1, "bond_lengths_ang": {"O": [2.04, 2.13], "Cl": [2.31, 2.34, 2.38]}, "height_over_the_clean_face's_outermost_heavy_atom_ang": 2.9, "binding_energy_eV": {"r²SCAN": 23.58, "HSE06": 23.61, "PBEsol": 23.14}, "shifts": [{"from": "free HfCl4's Hf bonded to 4 Cl", "eV": {"r²SCAN": -0.69, "HSE06": -0.65, "PBEsol": -0.75}, "initial-state_part_in_r²SCAN_eV": -0.15, "final-state_part_in_r²SCAN_eV": -0.54}], "in_r²SCAN": {"bader_charge_without_and_with_the_hole_e": [2.47, 2.52], "species'_gain_of_bader_electrons_with_the_hole": 0.12, "correction_for_the_hole's_images_already_included_eV": 2.36}}, {"line": "O 1s", "atom": "O6", "which_is": "O in Cl3H3Hf2O3, bonded to H and Hf", "atoms_like_it_with_itself": 1, "bond_lengths_ang": {"H": [0.96], "Hf": [1.97]}, "hydrogen_bonds": ["accepted from O, 1.76 Å from the H"], "height_over_the_clean_face's_outermost_heavy_atom_ang": 1.6, "binding_energy_eV": {"r²SCAN": 538.06, "HSE06": 538.06, "PBEsol": 538.08}, "shifts": [{"from": "the substrate's own line", "eV": {"r²SCAN": 0.09, "HSE06": 0.11, "PBEsol": 0.13}, "initial-state_part_in_r²SCAN_eV": 0.11, "final-state_part_in_r²SCAN_eV": -0.02}, {"from": "free H2O's O bonded to 2 H", "eV": {"r²SCAN": -1.84, "HSE06": -1.84, "PBEsol": -1.82}, "initial-state_part_in_r²SCAN_eV": 0.7, "final-state_part_in_r²SCAN_eV": -2.54}], "in_r²SCAN": {"bader_charge_without_and_with_the_hole_e": [-1.29, -0.75], "species'_gain_of_bader_electrons_with_the_hole": 0.2, "correction_for_the_hole's_images_already_included_eV": 2.23}}, {"line": "O 1s", "atom": "O7", "which_is": "surface O bonded to Si, and to Hf of the species", "atoms_like_it_with_itself": 1, "bond_lengths_ang": {"Si": [1.61], "species Hf": [1.96]}, "height_over_the_clean_face's_outermost_heavy_atom_ang": 0.1, "binding_energy_eV": {"r²SCAN": 537.08, "HSE06": 537.09, "PBEsol": 537.12}, "shifts": [{"from": "the substrate's own line", "eV": {"r²SCAN": -0.89, "HSE06": -0.86, "PBEsol": -0.83}, "initial-state_part_in_r²SCAN_eV": -0.38, "final-state_part_in_r²SCAN_eV": -0.51}], "in_r²SCAN": {"bader_charge_without_and_with_the_hole_e": [-1.45, -0.82], "correction_for_the_hole's_images_already_included_eV": 2.12}}, {"line": "O 1s", "atom": "O8", "which_is": "surface O bonded to Si, and to Hf of the species", "atoms_like_it_with_itself": 1, "bond_lengths_ang": {"Si": [1.62], "species Hf": [1.93]}, "height_over_the_clean_face's_outermost_heavy_atom_ang": -0.3, "binding_energy_eV": {"r²SCAN": 537.39, "HSE06": 537.39, "PBEsol": 537.4}, "shifts": [{"from": "the substrate's own line", "eV": {"r²SCAN": -0.58, "HSE06": -0.56, "PBEsol": -0.54}, "initial-state_part_in_r²SCAN_eV": 0.01, "final-state_part_in_r²SCAN_eV": -0.59}], "in_r²SCAN": {"bader_charge_without_and_with_the_hole_e": [-1.43, -0.81], "correction_for_the_hole's_images_already_included_eV": 2.11}}], "agreement_of_the_functionals": {"shifts_whose_sign_they_agree_on": 9, "shifts_whose_sign_they_disagree_on": 0, "other_shifts_within_0.1_eV_of_zero_in_one_or_more": 2, "their_mean_span": "0.06 eV, or 7% of the shifts' mean size"}, "clean_face's_top_atoms'_binding_energies_in_r²SCAN_eV": ["O bonded to H and Si, 0.3 Å deep: 538.52", "O bonded to 2 Si, 1.3 Å deep: 538.13", "O bonded to 2 Si, 1.9 Å deep: 538.04", "O bonded to 2 Si, 2.9 Å deep: 537.98"], "structure": {"about": "In Å, with z along the outward normal. The atoms with lines are numbered, and the rest of the species and the slab's nearest atoms follow.", "cell_ang": [[12.857, 0.0, 0.0], [-2.052, 12.692, 0.0], [0.0, 0.0, 24.0]], "atoms": ["Hf1 0.00 0.00 0.00", "Cl2 0.94 -4.84 1.49", "O3 0.55 -2.04 0.27", "O4 -0.66 -0.78 1.87", "Hf5 -0.37 -2.89 1.89", "O6 -0.34 1.84 0.64", "O7 1.75 0.23 -0.87", "O8 -1.40 -0.24 -1.30", "H 1.14 -2.52 -0.36", "H 0.07 2.48 1.21", "H -1.10 -0.28 2.56", "Cl -0.04 -2.74 4.20", "Cl -2.52 -3.54 1.37", "Si 2.11 0.86 -2.31", "Si -1.70 -0.88 -2.77", "O 2.08 -3.54 -1.21", "H -1.42 2.81 -0.36", "H 2.12 -4.22 -0.52", "O 0.78 1.69 -2.74", "O -1.15 0.19 -3.86", "O -0.87 -2.27 -2.87", "O 2.35 -0.30 -3.42", "O 3.37 1.86 -2.24", "O -3.24 -1.24 -3.04", "O -2.06 3.34 -0.89", "Si 1.95 -4.08 -2.75", "Si -0.41 1.64 -3.84", "O 0.43 -4.49 -3.12"]}, "run_times": ["the ground state of a slab in VASP, in PBEsol and then r²SCAN and then HSE06, with its answer to a field (121 atoms): 1,584 s on 16 vCPUs (Intel Xeon).", "a core hole of a slab in VASP, in PBEsol and then r²SCAN and then HSE06, 8 runs (121 atoms): 559 to 1,623 s each on 16 vCPUs (AMD EPYC, Intel Xeon)."]}